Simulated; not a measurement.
{"formula": "NiSbAsO6", "space_group": "P-31c", "property": "magnetic ordering temperature, exchange couplings and magnons", "method": {"name": "r²SCAN+U (U = 2.4 eV on Ni) fit to collinear orders' energies, with a classical Monte Carlo", "program": "The DFT code and UppASD 6.0.2", "known_error": "On oxides and fluorides with a U it was mostly too low, and came within a quarter of the measured ordering temperature for 7 of 9 in our first test but only 1 of 11 in a second, where it gave 0.1 to 2 times the measured one, and it was far too high for a ferromagnetic iodide."}, "notes": ["The couplings are from the energies of collinear orders, with the relaxed crystal held. 11 runs were made, in cells of up to 36 atoms. The k-meshes have 24 to 75 points.", "The Curie–Weiss temperature is much rougher than an ordering temperature, and can have the wrong sign where couplings compete.", "A coupling's neighbours are the number of such pairs that an atom of its first site has, on average.", "With the same couplings, quantum spins S would have mean-field and Curie–Weiss temperatures (S + 1)/S times as large as these classical ones.", "With a U the couplings and magnons may still be too strong. Classical spins order too low, which can hide that in the temperature.", "The values leave out spin–orbit coupling.", "The remaining notes are on the crystal's structure and ground state.", "In our tests on oxides of divalent Mn or Ni, the gap in r²SCAN with a U was mostly too narrow, by up to 1.8 eV.", "r²SCAN+U can choose the wrong magnetic order, or give one to a crystal that really has none."], "caution": "Some of these results are doubtful; see the notes after them.", "values": {"neel_temperature_K": 16, "mean_field_temperature_K": 22, "curie_weiss_temperature_K": -22, "model_keeps_the_order": true, "magnon_bandwidth_meV": 5.8, "fastest_magnon_speed_km_per_s": 3.8, "mean_spins_with_what_they_induce_μB": {"Ni": 2.0}, "chief_couplings": [{"pair": "Ni–Ni", "distance_Å": 4.43, "neighbours": 2, "spins": "opposed", "J_meV": 0.04}, {"pair": "Ni–Ni", "distance_Å": 4.98, "neighbours": 6, "spins": "parallel", "J_meV": 0.01}, {"pair": "Ni–Ni", "distance_Å": 6.66, "neighbours": 6, "spins": "opposed", "J_meV": -0.96}]}, "structure": {"cell": {"a": 4.982, "c": 8.853}, "sites": [["Ni", "2b", 0, 0, 0], ["Sb", "2c", "1/3", "2/3", 0.25], ["As", "2d", "2/3", "1/3", 0.25], ["O", "12i", 0.0215, 0.3665, 0.6335]], "relaxed_in": "r²SCAN+U (U = 2.4 eV on Ni)", "starting_structure": "a calculated one from the Alexandria database"}, "ground_state": {"method": "r²SCAN+U", "program": "dft", "energy_above_hull_meV_per_atom": 63, "magnetic_order": "antiferromagnetic"}, "notes_on_the_results": {"notes": ["They are fitted to E = −Σ J e·e over pairs of unit vectors, so a positive J favours parallel spins. There are 4 couplings, out to 8.9 Å, which take in those of longer bonds. Of the couplings, 1 is too small to tell from none, and taken as none. The fit has no separate term for 2 bonds within that reach, the shortest at 6.66 Å, so their couplings are either missing or taken in by others. The fit misses the energies by 0.02 meV per spin, where those energies span 5.7 meV per spin.", "All of one atom's couplings add up to: Ni +5.73 meV. In such a sum each counts as positive where it favours this order. In the model, parallel spins lie 5.7 meV per spin above this order, with the structure held.", "This order isn't quite stable in the model, but cooling it in UppASD finds nothing that is lower by a thousandth of its energy.", "The magnons are from linear spin-wave theory without anisotropy. The long waves' speed in the slowest direction couldn't be settled."]}, "run_times": {"this_property": ["r²SCAN+U single point, 2 runs (18 atoms, 75 k-points, spin-polarised): 14 to 16 s each on 4 vCPUs (AMD EPYC).", "r²SCAN+U single point, 9 runs (36 atoms, spin-polarised): from 10 s to 17 s (both of those: 24 k-points) on 16 vCPUs (AMD EPYC), summing to 1.9 min.", "UppASD, classical Heisenberg Monte Carlo temperature scan with the model's ground state and spin waves (2 spins and 14 couplings per cell, supercells of some thousands of spins): 29 s on 16 vCPUs (AMD EPYC).", "Together these used 41 vCPU-minutes."]}}